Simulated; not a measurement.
{"formula": "CuAlS2", "space_group": "I-42d", "property": "relaxed structure and ground state", "method": {"name": "PBE", "program": "dft", "in_general": "The crystal is relaxed with density functional theory in a plane-wave PAW code, using PBE, a GGA functional, with spin. DFT starts from a learned potential's guess (PET-MAD or PET-OMat) where that lies near the starting structure, and from the starting structure too where the guess goes far. A few collinear magnetic orders are tried wherever a moment survives, and the relaxation keeps the starting symmetry unless such an order lowers it. All this is at 0 K, for perfectly ordered crystals, without zero-point energy, spin–orbit coupling, a Hubbard U or long-range dispersion forces."}, "values": {"volume_Å3_per_atom": 18.77, "density_g_per_cm3": 3.42, "formation_energy_eV_per_atom": -0.818, "band_gap_eV": 1.64, "least_direct_gap_eV": 1.64, "magnetic_order": "none"}, "structure": {"cell": {"a": 5.334, "c": 10.558}, "sites": [["Cu", "4a", 0, 0, 0], ["Al", "4b", 0, 0, 0.5], ["S", "8d", 0.2564, 0.25, 0.125]], "relaxed_in": "PBE", "starting_structure": "a measured one from the Crystallography Open Database", "before_relaxation": {"space_group": "I-42d", "cell": {"a": 5.334, "c": 10.444}, "sites": [["Cu", "4a", 0, 0, 0], ["Al", "4b", 0, 0, 0.5], ["S", "8d", 0.268, 0.25, 0.125]]}}, "measured": ["Measured at an unlisted temperature: a = 5.334 Å and c = 10.444 Å (Brandt et al., Solid State Communications, 1973; COD 9009930). The relaxed volume is 1.1% larger. In the measured cell, the relaxed fractional coordinates put every atom within 0.07 Å of its measured place."], "notes_on_the_results": {"notes": ["Relaxed CuAlS₂: space group I-42d, 8 atoms in the primitive cell, 18.77 Å³ per atom, 3.42 g/cm³", "Neighbours: Cu has 4 S at 2.32 Å [CuS₄ tetrahedron]. Al has 4 S at 2.28 Å [AlS₄ tetrahedron]. S has 2 Al at 2.28 Å and 2 Cu at 2.32 Å. The shortest Cu–Cu distance is 3.75 Å, Cu–Al 3.75 Å and Al–Al 3.75 Å.", "Formation energy: −0.818 eV per atom, from fcc Cu (space group Fm-3m), fcc Al (space group Fm-3m) and orthorhombic S₈ (space group Fddd).", "Magnetism: no moments survive from a start with parallel spins.", "Band gap (PBE): 1.64 eV, direct, at Γ."]}, "run_times": {"this_calculation": ["PBE single point, 2 runs (8 atoms): 3 s (75 k-points, spin-polarised) and 3 s (245 k-points) on 4 vCPUs (AMD EPYC).", "PBE relaxation (8 atoms, 75 k-points, 5 steps): 6 s on 4 vCPUs (AMD EPYC).", "PBE single point with band energies, 2 runs (8 atoms, 75 k-points): 2 s (bands at 3 k-points) and 5 s (bands at 61 k-points) on 4 vCPUs (AMD EPYC).", "Together these used 76 vCPU-seconds."]}}